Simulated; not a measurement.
{"formula": "SiC", "space_group": "P6_3mc", "property": "thermal expansion", "method": {"name": "the quasi-harmonic approximation to first order (Grüneisen's relation), by finite displacements in r²SCAN", "program": "Our DFT code for the forces and stresses, with our own scripts for the phonons and their sums", "known_error": "In our test of r²SCAN on 31 insulators without moments, mostly simple and all bonded in three dimensions, the mean coefficient near 300 K was typically 9% from the measured one, and nine in ten were within 20%, while the seven whose axes were compared, all uniaxial, were typically 1 × 10⁻⁶/K off along an axis and 4 at worst, which a crystal that expands more may exceed."}, "notes": ["The phonons are frozen waves at 2 special wavevectors, in supercells of up to 32 atoms, with the crystal pulled and pushed by up to 0.8%.", "The modes and the stiffness are kept as at 0 K, so above 300 K a real crystal's coefficient usually rises further than these do.", "The full quasi-harmonic approximation, which lets the crystal soften as it swells, tends to overshoot in insulators. Here it takes each frequency as a straight line in the strain, which raised its value by 1 to 8% in our test on seven cubic crystals.", "In our test, a finer set of wavevectors typically moved the Grüneisen parameter of a group of modes by under 0.1, but by up to 0.4, and its mean frequency by up to 6%.", "Left out are defects, melting and other changes of phase, and any anharmonicity beyond the modes' shift with strain.", "A mean coefficient is over the directions, and at one temperature unless a range is named. The bulk moduli are Reuss's bound. Those at 0 and 300 K are the static lattice's at those temperatures' volumes, so they have only the softening that comes from swelling. The modes are grouped by frequency, and their Grüneisen parameters are weighted by heat capacity. Those, the thermal pressures and any compliances are at the volume of 0 K with zero-point motion, and the mean coefficient is the thermal pressure over three times the modulus there.", "The remaining notes are on the crystal's structure and ground state.", "A crystal with this formula and space group has been made, but this one began from another, predicted structure, and needn't have the same arrangement of atoms.", "The gap in r²SCAN is typically 20 to 30% too narrow, by our tests."], "caution": "The crystal's structure or ground state is in some doubt; see the notes after the results.", "values": {"mean_linear_expansion_at_300_K_1e-6_per_K": 2.5, "expansion_by_axis_at_300_K_1e-6_per_K": {"a": 2.5, "b": 2.5, "c": 2.4}, "thermal_pressure_by_axis_at_300_K_MPa_per_K": {"a": 1.7, "b": 1.7, "c": 1.6}, "compliances_at_0_K_per_TPa": {"S11 + S12": 1.63, "S13": -0.14, "S33": 1.8}, "mean_linear_expansion_by_temperature_1e-6_per_K": {"100 K": 0.2, "200 K": 1.2, "300 K": 2.5, "400 K": 3.4, "500 K": 4.0, "700 K": 4.6, "1000 K": 5.1, "1300 K": 5.2}, "mean_linear_expansion_from_300_to_1000_K_1e-6_per_K": 4.3, "fully_quasi_harmonic_expansion_at_300_K_1e-6_per_K": 2.5, "mean_gruneisen_parameter_at_300_K": 0.77, "mean_frequency_by_third_of_the_modes_cm-1": {"lowest": 339, "middle": 630, "highest": 828}, "gruneisen_parameter_by_third_of_the_modes": {"lowest": 0.4, "middle": 1.0, "highest": 1.2}, "part_of_mean_expansion_by_third_of_the_modes_1e-6_per_K": {"lowest": 0.7, "middle": 1.0, "highest": 0.8}, "thermal_pressure_at_300_K_MPa_per_K": 1.6, "zero_point_swelling_percent_of_volume": 0.81, "volume_at_300_K_Å3_per_atom": 10.42, "density_at_300_K_g_per_cm3": 3.19, "static_bulk_modulus_GPa": 228, "bulk_modulus_at_0_K_GPa": 222, "bulk_modulus_at_300_K_GPa": 221, "heat_capacity_at_constant_pressure_at_300_K_J_per_K_mol_atoms": 13.4, "specific_heat_at_300_K_J_per_g_K": 0.669}, "measured": ["Measured on SiC (phase not stated): Grüneisen parameter 0.76 (high-temperature value, thermal expansion).", "Measured on SiC (phase not stated): Grüneisen parameter 0.76 (300 K).", "Measured: bulk modulus 220 GPa (4H, 300 K).", "Measured: bulk modulus 220 GPa (4H, 300 K, adiabatic, from measured elastic constants).", "Measured: density 3.16 g/cm³ (4H).", "Measured: density 3.2 g/cm³ (4H).", "Measured: heat capacity 27.6 J/(mol K) (4H, 298 K).", "Measured: heat capacity 28 J/(mol K) (4H).", "Measured: linear thermal expansion coefficient 4 10⁻⁶/K (4H).", "Measured: linear thermal expansion coefficient 4.2 10⁻⁶/K (4H, in the basal plane).", "Measured: linear thermal expansion coefficient 4.13 10⁻⁶/K (4H, along c).", "Measured: linear thermal expansion coefficient 4.68 10⁻⁶/K (4H, along c).", "Measured on SiC (R3m): volume 10.33 Å³/atom (diffraction).", "Measured on SiC (24-layer polytype, R3m): volume 10.37 Å³/atom (diffraction)."], "structure": {"cell": {"a": 3.078, "c": 10.076}, "sites": [["Si", "2a", 0, 0, 0], ["Si", "2b", "1/3", "2/3", 0.25], ["C", "2a", 0, 0, 0.1874], ["C", "2b", "1/3", "2/3", 0.4381]], "relaxed_in": "r²SCAN", "starting_structure": "a calculated one from the Alexandria database"}, "ground_state": {"method": "r²SCAN", "program": "our DFT code", "energy_above_hull_meV_per_atom": 0, "magnetic_order": "none"}, "notes_on_the_results": {"notes": ["The wavevectors were chosen by the learned potentials PET-OMAD and PET-MAD, which give 2.5 and 2.6 × 10⁻⁶/K for the mean coefficient, on structures that the potentials relaxed and DFT didn't. In our tests such a set typically missed a denser one's mean coefficient by 1%, and one time in ten by 4%, and an axis by three times as much.", "No mode at these wavevectors has a negative Grüneisen parameter.", "In DFT the crystal passes our test of stability at the wavevectors that give these numbers, near the volume that zero-point motion gives it. It is stable throughout the zone in the learned potentials PET-OMAD, PET-MAD and PET-OMat, on structures that the potentials relaxed and DFT didn't.", "A separate calculation of its harmonic spectrum, by frozen waves, found no imaginary mode at its own wavevectors.", "The remaining notes are on the crystal's structure and ground state.", "Another structure of this formula is level with the crystal within the error of its estimate. The estimate rests on a stored DFT result in VASP's r²SCAN, shifted by a fit to the scale of our DFT code's r²SCAN. Only the shift depends on a structure that a learned potential relaxed."]}, "run_times": {"this_property": ["The learned potential PET-OMAD, relaxation, and quasi-harmonic phonons in supercells (8-atom unit cell): 1.7 min on 4 vCPUs (AMD EPYC).", "The learned potential PET-MAD, relaxation, and quasi-harmonic phonons in supercells (8-atom unit cell): 2.6 min on 4 vCPUs (AMD EPYC).", "The learned potential PET-OMat, relaxation, and quasi-harmonic phonons in supercells (8-atom unit cell): 70 s on 4 vCPUs (Intel Xeon).", "Our DFT code, r²SCAN single point, 16 runs (8 atoms, 300 k-points): 2 to 8 s each on 4 vCPUs, summing to 78 s.", "Our DFT code, r²SCAN single point, 56 runs (32 atoms): from 6 s to 35 s (both of those: 48 k-points) on 16 vCPUs, summing to 9.6 min.", "Together these used 3.0 vCPU-hours."]}}